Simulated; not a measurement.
{"formula": "MgPt2Sn2", "space_group": "Pmmn", "property": "orbital make-up of the electronic states", "method": {"name": "r²SCAN, with Löwdin's projections of the states", "program": "our DFT code", "known_error": "In our tests on 61 crystals, our DFT code and VASP agreed within 0.05 eV on a centre and 1 point on a share nine times in ten, but another choice of orbitals often changes a share by 10 to 60% of itself, and typically moves a centre by 0.1 eV, or by 0.3 for an early metal's d and 0.7 for a metal's p."}, "notes": ["Our DFT code projects the states on free atoms' orbitals, made orthogonal by Löwdin's method, and our own script averages over energy, so counts and shares are approximate.", "A shell's centre is the mean energy of the middle 80% of its filled states, over all its element's atoms, and its marks are the means around their 10% and 90% points. Its count includes its share of the bonds, so a formally empty shell has one too.", "Energies are from the Fermi level, and states are counted down to −12 eV, or −17 for Sn 5s and Sn 5p. A shell may have gaps between its marks, so its centre is a mean and needn't be a level. Weight in a distant band can pull a mark far out, and the centre too.", "Densities of states are of both spins, and are converged to about 5%, except beside narrow peaks and in dips. Those at the Fermi level are averaged over about 0.1 eV, so beside a steep edge they take in its tail.", "The rest of the states lies in shells that aren't named, such as most elements' outer s, or in no orbital, as between the atoms. Most metals' empty p shells aren't projected on, so their neighbours' counts and shares take in part of that weight.", "These states are calculated without spin–orbit coupling, which would split Pt 5d and Sn 5p."], "structure": {"origin_choice": 2, "cell": {"a": 4.472, "b": 4.603, "c": 9.591}, "sites": [["Mg", "2a", 0.25, 0.25, 0.1725], ["Pt", "2b", 0.25, 0.75, 0.3363], ["Pt", "2b", 0.25, 0.75, 0.9903], ["Sn", "2a", 0.25, 0.25, 0.492], ["Sn", "2a", 0.25, 0.25, 0.831]], "relaxed_in": "r²SCAN", "starting_structure": "a calculated one from the Alexandria database"}, "values": {"filled_shells": {"Pt 5d": {"electrons_per_atom": 9.2, "centre_eV": -3.7, "lower_mark_eV": -5.4, "upper_mark_eV": -2.0}, "Sn 5s": {"electrons_per_atom": 1.5, "centre_eV": -7.88, "lower_mark_eV": -10.3, "upper_mark_eV": -1.9}, "Sn 5p": {"electrons_per_atom": 2.8, "centre_eV": -3.9, "lower_mark_eV": -7.4, "upper_mark_eV": -0.7}}, "states_at_the_fermi_level_per_eV_per_atom": 0.29, "mean_states_per_eV_per_atom_in_ranges_from_the_fermi_level": {"−1.5 to 0 eV": 0.41, "−0.3 to 0 eV": 0.32, "0 to 0.3 eV": 0.27, "0 to 1.5 eV": 0.26}, "shares_at_the_fermi_level_percent": {"Sn 5p": 43, "Pt 5d": 30, "Sn 5s": 10, "the rest": 18}, "states_at_the_fermi_level_per_eV_per_atom_of_its_element": {"Pt 5d": 0.21, "Sn 5s": 0.069, "Sn 5p": 0.31}}, "ground_state": {"method": "r²SCAN", "program": "our DFT code", "energy_above_hull_meV_per_atom": 52, "magnetic_order": "none"}, "notes_on_the_results": {"notes": ["Within 1.5 eV of the Fermi level the density of states, per eV and atom and averaged over about 0.1 eV, is highest (0.49) at −0.75 eV. Within 1.5 eV of the Fermi level it is lowest (0.21) at +0.55 eV."]}, "run_times": {"this_property": ["Our DFT code, r²SCAN single point with density of states (10 atoms, 256 k-points, 1,470-point k-mesh for the density of states): 30 s on 16 vCPUs (AMD EPYC)."]}}